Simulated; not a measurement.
{"formula": "Ba3InSb2O9", "space_group": "P-3m1", "property": "relaxed structure and formation energy", "method": {"name": "r²SCAN", "program": "dft", "known_error": "On oxides and halides in our tests, it missed measured formation enthalpies by 0.07 eV per atom and volumes by 1% on average. Its competing phases and elements may have used any of our builds. Put on one zero, their energies agreed within 0.13 meV per atom in nine of ten, but about one magnetic run in fifty ended in another state."}, "notes": ["A learned potential took the relaxation's first steps, and DFT finished it. No distortion of lower symmetry was looked for, except any that an order of spins or orbitals brings, so the crystal may be unstable against one.", "The values with spin–orbit coupling rest on a further run, with no atom moved. All the others leave it out.", "The hull is built from a list of measured and predicted phases of these elements, in the same method. Most of those were relaxed by a learned potential and then loosely by DFT, which in a few left the potential's cell as it was.", "The states at the Fermi level are averaged over about 0.1 eV.", "A label such as Ba1 counts that element's sites, in the structure's order.", "Our list of phases has no other structure of this formula, so none was compared."], "caution": "Some of these results are doubtful; see the notes after them.", "structure": {"cell": {"a": 5.911, "c": 7.238}, "sites": [["Ba", "1a", 0, 0, 0], ["Ba", "2d", "1/3", "2/3", 0.3352], ["In", "1b", 0, 0, 0.5], ["Sb", "2d", "1/3", "2/3", 0.8307], ["O", "3e", 0.5, 0, 0], ["O", "6i", 0.1718, 0.8282, 0.6745]], "relaxed_in": "r²SCAN", "before_relaxation": {"source": "a calculated one from the Alexandria database", "space_group": "P-3m1", "cell": {"a": 5.981, "c": 7.326}, "sites": [["Ba", "1a", 0, 0, 0], ["Ba", "2d", "1/3", "2/3", 0.3352], ["In", "1b", 0, 0, 0.5], ["Sb", "2d", "1/3", "2/3", 0.8309], ["O", "3e", 0.5, 0, 0], ["O", "6i", 0.1718, 0.8282, 0.6747]]}}, "values": {"formation_energy_eV_per_atom": -2.329, "energy_above_hull_meV_per_atom": 33, "cohesive_energy_eV_per_atom": 4.94, "band_gap_eV": 0.0, "states_at_fermi_level_per_eV_per_atom": 0.05, "unenhanced_sommerfeld_coefficient_mJ_per_K2_per_mol_of_atoms": 0.12, "density_g_per_cm3": 6.93, "volume_Å3_per_atom": 14.6, "magnetic_order": "none", "formation_energy_with_spin_orbit_eV_per_atom": -2.323, "band_gap_with_spin_orbit_eV": 0.0, "states_at_fermi_level_with_spin_orbit_per_eV_per_atom": 0.05, "dimensions_of_bonding": 3, "is_polar": false, "nearest_neighbours_Å": {"Sb–O": 2.0, "In–O": 2.17, "Ba–O": 2.94}, "neighbours": {"Ba1": "12 O (6 at 2.94 and 6 at 2.96 Å) [BaO₁₂ cuboctahedron]", "Ba2": "12 O (9 at 2.96 and 3 at 2.97 Å) [BaO₁₂ cuboctahedron]", "In": "6 O at 2.17 Å [InO₆ octahedron]", "Sb": "6 O (3 at 2.00 and 3 at 2.10 Å) [SbO₆ octahedron]", "O1": "2 Sb at 2.10 Å (180° apart) and 4 Ba (2 at 2.96 and 2 at 2.97 Å)", "O2": "1 Sb at 2.00 Å, 1 In at 2.17 Å (Sb–O–In 179°) and 4 Ba (1 at 2.94 and 3 at 2.96 Å)"}, "shortest_distances_of_other_pairs_Å": {"Ba–Sb": 3.59, "Ba–In": 3.62}, "lowest_mixture_of_other_formulas": [{"formula": "Ba2InSbO6", "space_group": "Fm-3m", "share_of_atoms": 0.667, "formation_energy_eV_per_atom": -2.409, "structure_is_from": "the Materials Project"}, {"formula": "Ba2Sb2O5", "space_group": "Pnma", "share_of_atoms": 0.15, "formation_energy_eV_per_atom": -2.276, "structure_is_from": "the Materials Project"}, {"formula": "BaSb2O6", "space_group": "P-31m", "share_of_atoms": 0.1, "formation_energy_eV_per_atom": -2.075, "structure_is_from": "the Materials Project"}, {"formula": "Ba4Sb2O9", "space_group": "P6_3/m", "share_of_atoms": 0.083, "formation_energy_eV_per_atom": -2.485, "structure_is_by_analogy": true}], "energy_above_that_mixture_meV_per_atom": 33}, "notes_on_the_results": {"notes": ["Through its 12 O, Ba1 shares faces with 6 Ba, 2 In and 6 Sb, and corners with 12 Ba. Through its 12 O, Ba2 shares faces with 6 Ba, 3 In and 5 Sb, and corners with 12 Ba. Through its 6 O, In shares faces with 8 Ba, and corners with 6 Sb. Through its 6 O, Sb shares faces with 8 Ba, and corners with 3 In and 3 Sb (Sb–O–Sb 180°).", "The formation energy is relative to bcc Ba, tetragonal In, rhombohedral Sb and O₂ molecules.", "No moments survive from a start with parallel spins.", "By the formula's charges, its Sb has a partly filled s shell, so in the real crystal those ions may split into two valences and open a gap. In our tests BaBiO₃, SrBiO₃ and BiO₂ were metals with one Bi site, but had gaps in lower forms with two."]}, "run_times": {"relaxation_and_ground_state": ["The learned potential PET-MAD, first guess at the structure, which DFT may not use (15 atoms): 14 s on 4 vCPUs (AMD EPYC).", "r²SCAN single point, 3 runs (15 atoms): from 10 s (100 k-points, light settings) to 18 s (4×4×4 k-mesh, spin-polarised) on 4 vCPUs (AMD EPYC), summing to 41 s.", "r²SCAN single point (15 atoms, 525 k-points): 9 s on 16 vCPUs (AMD EPYC).", "r²SCAN relaxation (15 atoms, 240 k-points, 5 steps): 9 s on 16 vCPUs (AMD EPYC).", "r²SCAN single point with band energies (15 atoms, 288 k-points, bands at 117 k-points): 12 s on 16 vCPUs (AMD EPYC).", "r²SCAN single point with density of states (15 atoms, 100 k-points, 800-point k-mesh for the density of states): 11 s on 16 vCPUs (AMD EPYC).", "r²SCAN+SOC single point with density of states (15 atoms, 100 k-points, 800-point k-mesh for the density of states): 27 s on 16 vCPUs (AMD EPYC).", "Together these used 22 vCPU-minutes."]}}